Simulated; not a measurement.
{"formula": "Ca8In", "space_group": "I4/mmm", "property": "electric field gradients and quadrupole couplings", "method": {"name": "r²SCAN", "program": "dft", "known_error": "In our tests on 74 crystals, 83 quadrupole couplings of various elements lay typically 10% from the measured ones, and within 25% four times in five, though small ones can be far off."}, "notes": ["The gradients are for atoms at rest. Vzz is the tensor's principal value of largest size. A coupling is the size of eQVzz/h, for the isotope's tabulated quadrupole moment Q (Stone, IAEA, INDC(NDS)-0833, 2021). A site's number counts its element's sites in the structure's order.", "Spin–orbit coupling is left out, which can move the gradients at and beside In. In our tests it moved some heavy elements' by next to nothing, and Bi's in Bi₂Se₃ by over half."], "caution": "Some of these results are doubtful; see the notes after them.", "structure": {"cell": {"a": 11.292, "c": 5.39}, "sites": [["Ca", "8h", 0.3444, 0.3444, 0], ["Ca", "8i", 0.3225, 0, 0], ["In", "2a", 0, 0, 0]], "relaxed_in": "r²SCAN", "starting_structure": "a calculated one from the Alexandria database"}, "values": {"sites": {"Ca1": {"Vzz_1e21_V_per_m2": 0.59, "asymmetry": 0.58, "isotope": "43Ca", "quadrupole_coupling_size_MHz": 0.58, "highest_NQR_line_MHz": 0.12}, "Ca2": {"Vzz_1e21_V_per_m2": 0.17, "asymmetry": 0.58, "isotope": "43Ca", "quadrupole_coupling_size_MHz": 0.17, "highest_NQR_line_MHz": 0.035}, "In": {"Vzz_1e21_V_per_m2": -7.13, "asymmetry": 0.0, "Vzz_axis": "along c", "isotope": "115In", "quadrupole_coupling_size_MHz": 133, "highest_NQR_line_MHz": 22.2}}}, "ground_state": {"method": "r²SCAN", "program": "dft", "energy_above_hull_meV_per_atom": 59, "magnetic_order": "none"}, "notes_on_the_results": {"notes": ["By Löwdin's projections, In's p orbital along the axis of Vzz holds 1.10 electrons, and the two across it 1.00 each on average. These counts move charge from anions to cations, so they compare only between sites with like neighbours, and to about 0.03 electron. In our tests an imbalance of under 0.2 electron followed the gradient poorly.", "At Ca1 and Ca2, a coarser mesh of k-points may change the gradient by up to a quarter, or by 0.04 × 10²¹ V/m² where it is small."]}, "run_times": {"this_property": ["r²SCAN single point with electric field gradients, 2 runs (9 atoms): 7 s (1,215 k-points) and 7 s (648 k-points) on 16 vCPUs (AMD EPYC).", "r²SCAN single point (9 atoms, 320 k-points): 17 s on 4 vCPUs (AMD EPYC).", "Together these used 4.9 vCPU-minutes."]}}